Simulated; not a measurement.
{"formula": "BaSrCu2Se2F2", "space_group": "P4mm", "property": "lattice thermal conductivity", "of": {"temperature_K": 600}, "method": {"name": "the phonons' Boltzmann equation with three-phonon, four-phonon and isotope scattering, and wave-like tunnelling between branches, on forces from r²SCAN", "program": "The DFT code, phono3py 4.13 and FourPhonon 1.3, with our own scripts for the force constants", "known_error": "In our tests near 300 K, some in PBEsol, crystals that were too anharmonic for this method or had imaginary modes came out at 0.3 to 4 times the measured value."}, "notes": ["Ba and Sr are ordered here on sites with like surroundings, over which a real sample may mix them at random. The conductivity is the ordered model's. Scattering by disorder is left out, so the disordered alloy's may be several times lower, above all where it mixes unlike masses.", "An element's sites are numbered in the order in which the structure lists them.", "Wavevectors q are in the reciprocal axes of the conventional cell.", "The remaining notes are on the crystal's structure and ground state.", "r²SCAN puts Cu's and Ag's filled d levels too high, so such a compound's gap is typically 0.6 to 1.1 eV too narrow, and can close."], "caution": "Some of these results are doubtful; see the notes after them.", "values": {"conductivity_W_per_m_K": null}, "structure": {"cell": {"a": 4.134, "c": 9.022}, "sites": [["Ba", "1a", 0, 0, 0], ["Sr", "1b", 0.5, 0.5, 0.3323], ["Cu", "2c", 0.5, 0, 0.659], ["Se", "1a", 0, 0, 0.501], ["Se", "1b", 0.5, 0.5, 0.8199], ["F", "2c", 0.5, 0, 0.1803]], "relaxed_in": "r²SCAN", "starting_structure": "a calculated one from the Open Quantum Materials Database"}, "ground_state": {"method": "r²SCAN", "program": "dft", "energy_above_hull_meV_per_atom": 6, "magnetic_order": "none"}, "notes_on_the_results": {"notes": ["The conductivity isn't settled, since in displacements as large as thermal motion's at 600 K the cubic forces are 35.1% of the harmonic ones, and we trust force constants of the lattice at rest only up to 30%. The fitted force constants give no imaginary phonon.", "Its phonons' widths are on average 47.3% of their frequencies, counting none as over 100%, where we trust this perturbation theory only up to 8%. Without four-phonon scattering, whose calculated rates are unsure once they are so high, the mean width would be 25.5%. The solution itself came to 0.39 W/(m K), as a mean over directions. That and the figures below may be far off, and count as no values. In our tests, crystals that were too anharmonic mostly came out at 0.4 to 0.9 times their measured conductivities, but CuI at 4 times. The force constants were fitted to the forces in 140 randomly displaced supercells, with Born charges found by perturbation theory with r²SCAN.", "By direction, the solution came to 0.47 W/(m K) in the plane of a and b, and 0.24 along c.", "The heat capacity is 2.12 MJ/(m³ K). In displacements as large as classical thermal motion's, the cubic forces are 35% of the harmonic ones. The strongest bonds set that figure, which says little of a loosely held atom. Over all the modes, most of which carry little heat, the phonons' widths are on average 47.3% of their frequencies, and would be 25.5% without four-phonon scattering. Four-phonon collisions make 35% of the scattering of those that carry the heat.", "Half of the heat is carried by phonons below 235 cm⁻¹, and nine tenths below 305, in a spectrum that reaches 367. Half is carried by free paths of over 0.61 nm, in modes that hold 6.7% of the heat capacity. Half is carried by phonons that are faster than 1.6 km/s, and half by those that live longer than 0.36 ps. These medians follow whichever modes still carry the heat, so more scattering can raise them.", "By frequency, 62% of the heat is carried below 250 cm⁻¹, and from there, in steps of 50 cm⁻¹, the shares are 25 and 13%. By branch, counted from the lowest at each wavevector, the first 6 carry 1, 1, 1, 1, 1 and 1%, and the other 18 together 93%.", "These are the 8 modes with the largest shares of the heat on this mesh of 1,183 wavevectors, each with its number of equivalent wavevectors, its frequency, speed and lifetime, and their joint share: branch 24 at q = (1/13, 0, 1/7), ×8, 319 cm⁻¹, 9.2 km/s, 0.23 ps, 2.2%; branch 24 at q = (1/13, 1/13, 1/7), ×8, 306 cm⁻¹, 6.2 km/s, 0.44 ps, 1.8%; branch 24 at q = (2/13, 1/13, 3/7), ×16, 309 cm⁻¹, 3.9 km/s, 0.36 ps, 1.2%; branch 24 at q = (1/13, 0, 2/7), ×8, 341 cm⁻¹, 6.5 km/s, 0.24 ps, 1.1%; branch 24 at q = (2/13, 1/13, 2/7), ×16, 303 cm⁻¹, 3.3 km/s, 0.40 ps, 0.9%; branch 21 at q = (1/13, 0, 1/7), ×8, 240 cm⁻¹, 4.6 km/s, 0.39 ps, 0.9%; branch 24 at q = (1/13, 1/13, 2/7), ×8, 326 cm⁻¹, 6.1 km/s, 0.21 ps, 0.8%; branch 24 at q = (2/13, 0, 2/7), ×8, 308 cm⁻¹, 4.5 km/s, 0.37 ps, 0.8%. The modes nearest Γ also stand for the longer waves that the mesh misses, so their shares, and those of the lowest frequencies, depend on the mesh. The four-phonon rates are sampled at random, so the lifetime and share of a mode that is scattered mostly that way can be far off.", "It would be 66% higher without four-phonon scattering, the same with one isotope of each element, and 1% lower by relaxation times, which treat every collision as resisting the flow. Tunnelling between modes gives 54% of it, or 0.21 W/(m K), which is left out of the shares of the heat above. In grains of 100 nm, whose walls scatter every phonon, it is 0.39 W/(m K), or 100% as much. That includes 0.21 W/(m K) of tunnelling, which was calculated again with the walls' scattering added to the modes' widths. Of the heat in those grains, tunnelling aside, half is carried below 235 cm⁻¹ and nine tenths below 305, and the lowest three branches carry 3%. With tunnelling, the conductivity within such a grain is 0.46 W/(m K) along a, 0.46 along b and 0.23 along c. Tunnelling isn't calculated again for the mean values without four-phonon scattering and with one isotope of each element, but is held at 0.21 W/(m K).", "By the fitted force constants, the lowest optical mode at Γ is 26 cm⁻¹, moving the atoms mostly perpendicular to c, with 70% of its kinetic energy on Cu and 27% on Se (15% on Se1 and 12% on Se2); and the lowest mode of the waves that double the cell, at Z, is 11 cm⁻¹, moving the atoms mostly perpendicular to c, with 50% of its kinetic energy on Cu, 26% on Se (14% on Se2 and 12% on Se1) and 13% on Ba. Under 40 cm⁻¹ the fit can be off by tens of cm⁻¹, and can hide a weak instability. A mode can be low because its atoms are heavy, so these shares needn't show which atom is held most loosely.", "At 600 K its phonons are strongly damped. Heat then also shifts their frequencies, which is left out, and can change the value by a third or more.", "A separate calculation of its harmonic spectrum, by frozen waves, found no imaginary mode at its own wavevectors."]}, "run_times": {"this_property": ["Drawing of randomly displaced supercells: 1 s on 4 vCPUs (AMD EPYC).", "r²SCAN single point, 130 runs: from 13 s (24 atoms, 12 k-points) to 38 s (32 atoms, 12 k-points) on 4 vCPUs (AMD EPYC), summing to 58 min.", "r²SCAN single point, 14 runs: from 13 s (40 atoms, 12 k-points) to 26 s (40 atoms, 3×3×3 k-mesh) on 16 vCPUs, summing to 3.8 min.", "r²SCAN DFPT permittivity and Born charges with their ground state (8 atoms, 100 k-points, further k-points of its own for the field's response): 73 s on 4 vCPUs (AMD EPYC).", "phono3py and FourPhonon, phonon Boltzmann transport with three-phonon scattering and randomly sampled four-phonon processes, after a fit of force constants to given forces (8 atoms, 1,183 three-phonon q-points): 2.5 min on 16 vCPUs (AMD EPYC).", "Together these used 5.6 vCPU-hours."]}}